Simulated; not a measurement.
{"formula": "AgGa9Al2", "space_group": "C2/m", "property": "electric field gradients and quadrupole couplings", "method": {"name": "r²SCAN", "program": "dft", "known_error": "In our tests on 74 crystals, 83 quadrupole couplings of various elements lay typically 10% from the measured ones, and within 25% four times in five, though small ones can be far off."}, "notes": ["The gradients are for atoms at rest. Vzz is the tensor's principal value of largest size. A coupling is the size of eQVzz/h, for the isotope's tabulated quadrupole moment Q (Stone, IAEA, INDC(NDS)-0833, 2021). A site's number counts its element's sites in the structure's order."], "caution": "Some of these results are doubtful; see the notes after them.", "structure": {"cell": {"a": 8.455, "b": 6.504, "c": 8.159, "beta": 106.11}, "sites": [["Ag", "2a", 0, 0, 0], ["Ga", "2b", 0, 0.5, 0], ["Ga", "4f", 0.25, 0.25, 0.5], ["Ga", "4i", 0.5012, 0, 0.3347], ["Ga", "8j", 0.2505, 0.2488, 0.1668], ["Al", "4i", 0.0021, 0, 0.3318]], "relaxed_in": "r²SCAN", "starting_structure": "a calculated one from the Alexandria database"}, "values": {"sites": {"Ag": {"Vzz_1e21_V_per_m2": -5.86, "asymmetry": 0.13}, "Ga1": {"Vzz_1e21_V_per_m2": -7.14, "asymmetry": 0.26, "isotope": "69Ga", "quadrupole_coupling_size_MHz": 29.5, "highest_NQR_line_MHz": 14.9}, "Ga2": {"Vzz_1e21_V_per_m2": -7.81, "asymmetry": 0.22, "isotope": "69Ga", "quadrupole_coupling_size_MHz": 32.3, "highest_NQR_line_MHz": 16.3}, "Ga3": {"Vzz_1e21_V_per_m2": -6.54, "asymmetry": 0.21, "isotope": "69Ga", "quadrupole_coupling_size_MHz": 27.0, "highest_NQR_line_MHz": 13.6}, "Ga4": {"Vzz_1e21_V_per_m2": -7.21, "asymmetry": 0.25, "isotope": "69Ga", "quadrupole_coupling_size_MHz": 29.8, "highest_NQR_line_MHz": 15.1}, "Al": {"Vzz_1e21_V_per_m2": -2.49, "asymmetry": 0.18, "Vzz_axis": "at 37° to its shortest bond (to Ag)", "isotope": "27Al", "quadrupole_coupling_size_MHz": 8.82, "highest_NQR_line_MHz": 2.63}}}, "ground_state": {"method": "r²SCAN", "program": "dft", "energy_above_hull_meV_per_atom": 120, "magnetic_order": "none"}, "notes_on_the_results": {"notes": ["By Löwdin's projections, Al's p orbital along the axis of Vzz holds 0.74 electrons, and the two across it 0.58 each on average. These counts move charge from anions to cations, so they compare only between sites with like neighbours, and to about 0.03 electron. In our tests an imbalance of under 0.2 electron followed the gradient poorly.", "At Ag, Ga1, Ga2, Ga3 and Ga4, a coarser mesh of k-points may change the gradient by up to a quarter, or by 0.04 × 10²¹ V/m² where it is small."]}, "run_times": {"this_property": ["r²SCAN single point with electric field gradients, 2 runs (12 atoms): 9 s (405 k-points) and 21 s (1,008 k-points) on 16 vCPUs (AMD EPYC).", "r²SCAN single point (12 atoms, 432 k-points): 29 s on 16 vCPUs (Intel Xeon).", "Together these used 16 vCPU-minutes."]}}